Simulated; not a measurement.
{"formula": "WMoRhIr", "space_group": "Pmmm", "property": "relaxed structure and formation energy", "method": {"name": "r²SCAN", "program": "dft", "known_error": "On alloys and other crystals with few anions or none in our tests, it missed measured formation enthalpies by 0.05 eV per atom and volumes by 1.5% on average. Its competing phases and elements may have used any of our builds. Put on one zero, their energies agreed within 0.13 meV per atom in nine of ten, but about one magnetic run in fifty ended in another state."}, "notes": ["A learned potential took the relaxation's first steps, and DFT finished it. No distortion of lower symmetry was looked for, except any that an order of spins or orbitals brings, so the crystal may be unstable against one.", "The values with spin–orbit coupling rest on a further run, with no atom moved. All the others leave it out.", "The hull is built from a list of measured and predicted phases of these elements, in the same method. Most of those were relaxed by a learned potential and then loosely by DFT, which in a few left the potential's cell as it was.", "In our tests the cohesive energies of 22 transition metals missed by 0.4 eV per atom on average, and a compound carries its elements' errors in proportion.", "The states at the Fermi level are averaged over about 0.1 eV.", "The formation energy is relative to bcc W, bcc Mo, fcc Rh and fcc Ir.", "Our list of phases has no other structure of this formula, so none was compared."], "structure": {"cell": {"a": 3.877, "b": 3.897, "c": 3.888}, "sites": [["W", "1a", 0, 0, 0], ["Mo", "1d", 0.5, 0, 0.5], ["Rh", "1g", 0, 0.5, 0.5], ["Ir", "1f", 0.5, 0.5, 0]], "relaxed_in": "r²SCAN", "before_relaxation": {"source": "a calculated one from the Alexandria database", "space_group": "Pmmm", "cell": {"a": 3.912, "b": 3.916, "c": 3.922}, "sites": [["W", "1a", 0, 0, 0], ["Mo", "1d", 0.5, 0, 0.5], ["Rh", "1g", 0, 0.5, 0.5], ["Ir", "1f", 0.5, 0.5, 0]]}}, "values": {"formation_energy_eV_per_atom": -0.249, "energy_above_hull_meV_per_atom": 20, "cohesive_energy_eV_per_atom": 6.79, "band_gap_eV": 0.0, "states_at_fermi_level_per_eV_per_atom": 0.43, "unenhanced_sommerfeld_coefficient_mJ_per_K2_per_mol_of_atoms": 1.01, "density_g_per_cm3": 16.25, "volume_Å3_per_atom": 14.68, "magnetic_order": "none", "formation_energy_with_spin_orbit_eV_per_atom": -0.244, "band_gap_with_spin_orbit_eV": 0.0, "states_at_fermi_level_with_spin_orbit_per_eV_per_atom": 0.44, "dimensions_of_bonding": 3, "is_polar": false, "nearest_neighbours_Å": {"Rh–Ir": 2.75, "W–Mo": 2.75}, "neighbours": {"W": "4 Mo at 2.75 Å, 4 Ir at 2.75 Å and 4 Rh at 2.75 Å [cuboctahedron]", "Mo": "4 W at 2.75 Å, 4 Rh at 2.75 Å and 4 Ir at 2.75 Å [cuboctahedron]", "Rh": "4 Ir at 2.75 Å, 4 Mo at 2.75 Å and 4 W at 2.75 Å [cuboctahedron]", "Ir": "4 Rh at 2.75 Å, 4 W at 2.75 Å and 4 Mo at 2.75 Å [cuboctahedron]"}, "shortest_distances_of_other_pairs_Å": {"W–W": 3.88, "Mo–Mo": 3.88, "Rh–Rh": 3.88, "Ir–Ir": 3.88}, "lowest_mixture_of_other_formulas": [{"formula": "MoIr", "space_group": "Pmma", "share_of_atoms": 0.5, "formation_energy_eV_per_atom": -0.34, "structure_is_from": "the Materials Project"}, {"formula": "WRh2", "space_group": "Pnma", "share_of_atoms": 0.375, "formation_energy_eV_per_atom": -0.264, "structure_is_from": "Alexandria"}, {"formula": "W", "share_of_atoms": 0.125}], "energy_above_that_mixture_meV_per_atom": 20}, "notes_on_the_results": {"notes": ["No lower state came from starting with parallel or opposed spins."]}, "run_times": {"relaxation_and_ground_state": ["The learned potential PET-MAD, first guess at the structure, which DFT may not use (4 atoms): 16 s on 4 vCPUs (Intel Xeon).", "r²SCAN single point, 12 runs: from 6 s (4 atoms, 588 k-points, light settings) to 16 s (8 atoms, 320 k-points, spin-polarised, light settings) on 4 vCPUs (Intel Xeon), summing to 2.0 min.", "r²SCAN relaxation (4 atoms, 640 k-points, 4 steps): 11 s on 4 vCPUs (Intel Xeon).", "r²SCAN relaxation (4 atoms, 3,456 k-points, 5 steps): 13 s on 16 vCPUs (AMD EPYC).", "r²SCAN single point with band energies (4 atoms, 686 k-points, bands at 559 k-points): 16 s on 4 vCPUs (Intel Xeon).", "r²SCAN single point with density of states (4 atoms, 2,304 k-points): 13 s on 4 vCPUs (Intel Xeon).", "r²SCAN+SOC single point with density of states (4 atoms, 2,304 k-points): 24 s on 16 vCPUs (AMD EPYC).", "Together these used 21 vCPU-minutes."]}}